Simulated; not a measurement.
{"film": "amorphous In–Ga–Zn oxide (In:Ga:Zn = 1:2:1)", "defect": "one added H", "method": "Plane-wave PAW DFT in VASP 6.6.1, with the potentials In_d, Ga_d_GW, Zn, O and H, at 450 eV, in a periodic amorphous cell of about 72 metal atoms, made self-consistent at the one k-point (¼, ¼, ¼). Each run begins with a rough one in PBEsol, which in a charged cell gives a BRMIX warning, as it starts from neutral atoms. Every run is a single point at a structure that r²SCAN relaxed in our DFT code, in a cell that a learned potential had quenched. A defect's structure is a minimum from a search about one site. It needn't be the lowest there, nor its charge the stable one. The cell has one defect for about 100 O, and a uniform background cancels any charge. Its O are matched to the perfect film's by the least movement, which also names any vacant site, and a distance from the defect is from the nearest of that site and its H. r²SCAN and LAK are meta-GGAs, and HSE06 is a screened hybrid. A quadrupole coupling, as NMR sees it, is C_Q = eQV_zz/h, where V_zz is the largest principal value in size of the electric field gradient at the nucleus, with the atoms at rest and no spin. η is that tensor's asymmetry, from 0 to 1, and near 1 the sign of C_Q means little. Q is 2.85783 for ²H, −25.58 for ¹⁷O, 772 for ¹¹⁵In, 107 for ⁷¹Ga and 122 for ⁶⁷Zn, in mb (Pyykkö, Mol. Phys. 116, 1328, 2018), the last good to 8%. The cores are frozen, so their polarisation is left out. The atoms described are any H, any hydroxyl's O, the nearest metal to any H on metal and, where electrons are trapped, the nearby metal or pair of metals whose spheres gain most s electrons in r²SCAN. Beside an H, those must also match the metals that hold the electrons in our DFT code. If that leaves no O or no metal, the most changed one is added, which is that within 4 Å whose 1s level the defect moves most, up or down. In, Ga and Zn count as bonded to O within 2.65, 2.35 and 2.5 Å, and to H within 2.45, 2.2 and 2.25, and H to O within 1.3.", "film's_making": "The film is modelled by 8 cubic, periodic and stoichiometric cells of 171 atoms, with no surface and no hydrogen of their own. A learned potential cooled each from a melt, at 10 K/ps from 1,900 to 700 K, at no pressure. r²SCAN relaxed the cells to zero pressure, though a cube keeps a shear stress of about 1 GPa, and aged them: it put a vacancy (neutral, and +2) or a proton at each O, or a hydride beside each metal atom, relaxed, undid that and relaxed again, and kept any form that was over 0.04 eV lower with no O–O or metal–metal bond. A wider search can still find lower ones. A sputtered or ALD film isn't made so, and its structure may differ.", "known_errors": "Against PySCF's r²SCAN with all electrons in 11 small molecules, the gradients at In, Ga and Zn were on average 10 to 12% too small with the usual potentials, and 2 to 4% with semicore ones, which free the next s and p shells. With either they were about 4% too small at O, and 3% too large at H. In four cells of amorphous InGaZnO₄, semicore potentials raised In's by 10%, Ga's by 9% and Zn's by 4%. No value here is corrected for that. In five defects' cells with the usual potentials, a cutoff of 600 eV or four k-points moved an element's in r²SCAN by under 1% on average. No larger cell was tried, and no second code has repeated a film.", "lab_check": "Against seven measured couplings of Zn, Ga and O in crystalline oxides and hydroxides, r²SCAN's median miss was 20%, which misses our bar of 15%, LAK's 20% and HSE06's 18%. r²SCAN's were 20 to 26% too small at three Ga, 43% at the one Zn, and up to 17% too large at three O. With semicore potentials, which we tried afterwards, its median miss was 18%. We found none at In or H, or in a film.", "series": "Quadrupole couplings: added H atoms in amorphous In–Ga–Zn oxide (In:Ga:Zn = 1:2:1)", "cell": {"name": "cell 7, site 73", "atoms_with_no_defect": "In18 Ga36 Zn18 O99", "side_Å": 12.81, "film's_density_g/cm³": 5.66}, "charge": "−1", "hydrogen_is": "a hydroxyl", "atoms_within_4_Å_of_the_defect_or_described_below,_by_their_numbers_in_this_cell,_xyz_in_Å": "H 171: 0.00 0.00 0.00; O 154: -0.23 -0.10 0.94; O 152: 1.43 0.27 -1.52; Ga 35: 1.30 -0.59 2.07; Ga 29: 0.98 2.03 -1.15; O 102: -0.85 2.02 -1.38; O 153: -0.10 -2.54 -0.84; Ga 23: -1.83 1.21 1.72; In 8: -1.46 -1.99 1.32; In 2: 0.72 -1.47 -2.52; O 140: 2.82 0.09 1.10; O 86: -0.70 2.62 1.47; O 73: -2.91 -0.27 1.32; O 92: 1.80 2.91 0.31; Zn 60: 1.53 -3.12 0.02; O 114: -3.10 0.01 -1.59; O 128: -0.01 -1.72 3.03; O 95: 1.19 0.90 3.18; Zn 59: 1.13 2.64 2.17; O 84: 2.11 -2.35 1.77; In 17: 3.45 -0.33 -1.11; O 139: -0.69 -0.25 -3.71; O 87: 2.72 -2.26 -1.53; O 107: -3.11 2.24 0.48; In 3: -2.11 1.36 -3.03", "about_this_form": ["In r²SCAN this form's highest filled level lies over the conduction edge or within 0.3 eV of it, so in a larger cell the band may take its electrons.", "Its H is bonded as at charge +1, and metals nearby trap the two further electrons. Except in Ga-rich films with no In, such forms nearly always lie over their site's form at +1 in HSE06, even with the Fermi level at the conduction edge.", "The film doesn't go back once this defect is undone, so its changes include a lasting rearrangement."], "nuclei": [{"nucleus": "²H of atom 171", "is": "a hydroxyl's H", "neighbours_(and_how_many_O_each_metal_has)": "nearest O at 0.972 and 2.10 Å; its O has Ga at 1.96 Å (5 O), Ga at 2.22 Å (5 O), In at 2.29 Å (4 O)", "C_Q_MHz": {"r²SCAN": 0.276, "LAK": 0.277, "HSE06": 0.278}, "η": {"r²SCAN": 0.0, "LAK": 0.01, "HSE06": 0.0}}, {"nucleus": "¹⁷O of atom 154", "is": "a hydroxyl's O", "neighbours_(and_how_many_O_each_metal_has)": "Ga at 1.96 Å (5 O), Ga at 2.22 Å (5 O), In at 2.29 Å (4 O); H at 0.972 Å", "from_the_defect_Å": 0.97, "in_the_perfect_film": "Ga at 1.88 Å (5 O), Ga at 1.93 Å (5 O), In at 2.15 Å (5 O)", "moved_from_there_Å": 0.11, "in_the_perfect_film_in_r²SCAN": {"C_Q_MHz": 3.69, "η": 0.97}, "C_Q_MHz": {"r²SCAN": -5.85, "LAK": -6.11, "HSE06": -5.88}, "η": {"r²SCAN": 0.58, "LAK": 0.54, "HSE06": 0.59}}, {"nucleus": "¹¹⁵In of atom 8", "is": "a metal with a share of the trapped electrons", "neighbours": "O at 2.25, 2.26, 2.29 and 2.61 Å; nearest metal Ga at 2.73 Å", "from_the_defect_Å": 2.8, "in_the_perfect_film": "O at 2.15, 2.15, 2.15, 2.20 and 2.22 Å; nearest metal Ga at 2.97 Å", "moved_from_there_Å": 0.3, "s_electrons_gained_in_r²SCAN": 0.3, "in_the_perfect_film_in_r²SCAN": {"C_Q_MHz": -161, "η": 0.83}, "C_Q_MHz": {"r²SCAN": -318, "LAK": -331, "HSE06": -336}, "η": {"r²SCAN": 0.79, "LAK": 0.73, "HSE06": 0.75}}], "other_atoms_within_4_Å": {"columns": "the atom (and its neighbours), its distance from the defect in Å, C_Q in MHz in the perfect film in r²SCAN, the same here in r²SCAN, LAK and HSE06, and η here in r²SCAN", "rows": ["O 152 (In2Ga) 2.10 5.78 4.94 -4.62 5.20 0.98", "Ga 35 (5 O) 2.52 9.2 23.4 23.8 24.0 0.09", "Ga 29 (4 O) 2.54 9.0 -10.1 -10.1 -10.5 0.43", "O 102 (InGa2) 2.59 5.73 5.17 4.89 5.32 0.56", "O 153 (In2Zn2) 2.67 -1.88 3.05 2.88 3.22 0.86", "Ga 23 (5 O) 2.79 -15.0 -36.7 -37.1 -38.2 0.99", "In 2 (5 O) 3.00 -332 227 223 237 0.89", "O 140 (In2GaZn) 3.03 -1.81 -1.79 -1.71 -1.86 0.66", "O 86 (Ga2Zn) 3.09 5.12 -4.46 -4.28 -4.62 0.92", "O 73 (InGa3) 3.21 2.38 3.02 2.85 3.15 0.68", "O 92 (InGaZn2) 3.43 -3.42 -3.56 -3.49 -3.62 0.90", "Zn 60 (4 O) 3.47 22.3 27.4 27.8 -28.0 0.95", "O 114 (InGa2) 3.48 5.64 5.96 5.57 6.19 0.22", "O 128 (In2Ga2) 3.48 -2.00 1.09 1.04 1.15 0.44", "O 95 (Ga3Zn) 3.51 -2.32 -2.23 -2.11 -2.35 0.56", "Zn 59 (5 O, was 4 O) 3.60 38.5 18.9 19.1 19.0 0.85", "O 84 (InGa2Zn) 3.62 1.23 1.46 1.38 1.47 0.13", "In 17 (6 O) 3.64 140 158 156 167 0.88", "O 139 (In2GaZn) 3.78 -2.05 -2.21 -2.06 -2.40 0.76", "O 87 (In2GaZn) 3.85 -2.63 -2.80 -2.64 -2.94 0.50", "O 107 (InGa3) 3.86 2.20 -1.41 -1.31 -1.53 0.90", "In 3 (6 O) 3.93 -204 -195 -193 -207 0.32"]}, "run_times": ["r²SCAN ground state, with core levels and field gradients, in VASP, 2 runs (171 to 172 atoms): 554 to 662 s each on 16 vCPUs (AMD EPYC, Intel Xeon).", "LAK ground state, with core levels and field gradients, in VASP (172 atoms): 584 s on 16 vCPUs (AMD EPYC).", "HSE06 ground state, with core levels and field gradients, in VASP (172 atoms): 2,415 s on 16 vCPUs (AMD EPYC)."]}